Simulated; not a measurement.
{"formula": "ZnSiAsP", "space_group": "Cc", "property": "surface energy and band edges", "of": {"face": "(0 0 1)", "terminations": ["half a plane of AsP, with ZnSi at 1.33 Å beneath it as cut", "half a plane of AsP, with ZnSi at 1.34 Å beneath it as cut"]}, "method": {"name": "r²SCAN on a slab, with HSE06 for the band edges that are marked so", "program": "dft", "known_error": "In our tests on ten faces, ionisation energies were on average 0.4 eV off in HSE06 and 0.8 in r²SCAN, and up to 1.1 and 1.7 too low (MgO), and seven faces' affinities 0.3 and 0.4 eV off on average, and up to 0.9 and 1.2; the surface energy is untested."}, "notes": ["The band edges are the crystal's own, and leave out the face's states in the gap, which either side may hold.", "The cut leaves half of one plane on each side, and a face that ends in a whole plane can have very different values.", "The cut breaks 3.3 Si–As (2.35 to 2.36 Å), 3.3 Si–P (2.26 to 2.27 Å), 3.3 Zn–As (2.45 Å) and 3.3 Zn–P (2.36 to 2.37 Å) bonds per nm², for the two new faces together.", "The slab's two sides differ, so its energy and stress are their means, and any pair of numbers is in the order of the terminations.", "The slab is bare and stoichiometric. A learned potential (PET-OMat) chose its cut and starting positions, from which r²SCAN relaxed it, with its middle held. A reconstruction may have been missed.", "The remaining notes are on the crystal's structure and ground state.", "The gap in r²SCAN is typically 20 to 30% too narrow, by our tests."], "caution": "Some of these results are doubtful; see the notes after them.", "structure": {"cell": {"a": 7.771, "b": 7.766, "c": 6.576, "beta": 125.75}, "sites": [["Zn", "4a", 0, 0.1338, 0], ["Si", "4a", 0.0137, 0.3803, 0.4998], ["As", "4a", 0.1403, 0.1307, 0.7499], ["P", "4a", 0.1256, 0.3842, 0.2502]], "relaxed_in": "r²SCAN", "starting_structure": "a calculated one from the Open Quantum Materials Database", "slab": {"atoms": 64, "thickness_A": 21.3, "surface_cell": {"a": 5.49, "b": 10.99, "gamma": 90.0}}}, "values": {"mean_surface_energy_J_per_m2": 1.14, "ionisation_energy_eV": [5.62, 5.62], "electron_affinity_eV": [4.2, 4.19], "ionisation_energy_hse06_eV": [5.86, 5.86], "electron_affinity_hse06_eV": [4.06, 4.06], "empty_surface_states_below_conduction_bottom_eV": 0.59, "mean_tensile_surface_stress_averaged_over_directions_N_per_m": 1.3, "outer_atoms_move_out_from_slab_middle_A": [{"As": 0.14, "P": 0.06}, {"As": 0.13, "P": 0.06}]}, "ground_state": {"method": "r²SCAN", "program": "dft", "energy_above_hull_meV_per_atom": 4, "magnetic_order": "none"}, "notes_on_the_results": {"notes": ["Relaxing forms new As–P bonds of 2.42 Å.", "It moves Si atoms by up to 1.0 Å, so the values are of a face that has rearranged, and may no longer end as it was cut.", "Another cut of this face, which the learned potential puts about as low or lower, wasn't calculated to the end or failed a check."]}, "run_times": {"this_property": ["The learned potential PET-OMat, first guess at the structure, which DFT may not use (8 atoms): 9 s on 4 vCPUs (AMD EPYC).", "The learned potential PET-OMat, screening and relaxations of candidate slabs, 3 runs (at most 128 atoms): from 41 s (1 face) to 2.8 min (14 faces) on 16 vCPUs (Intel Xeon), summing to 4.4 min.", "r²SCAN relaxation in a fixed cell, 8 runs (cell with vacuum): from 17 s (24 atoms, 9 k-points, 5 steps) to 59 s (64 atoms, 15 k-points, 6 steps) on 16 vCPUs, summing to 4.1 min.", "r²SCAN single point, 9 runs: from 9 s (8 atoms, 80 k-points) to 52 s (24 atoms, 16 k-points, cell with vacuum) on 4 vCPUs, summing to 3.6 min.", "r²SCAN single point, 15 runs: from 11 s (24 atoms, 16 k-points, cell with vacuum) to 2.2 min (32 atoms, 100 k-points, cell with vacuum) on 16 vCPUs, summing to 11 min.", "r²SCAN single point with band energies, 4 runs (cell with vacuum): from 54 s (40 atoms, 16 k-points, bands at 20 k-points) to 89 s (64 atoms, 18 k-points, bands at 22 k-points) on 16 vCPUs, summing to 4.8 min.", "r²SCAN single point with band energies, 2 runs (8 atoms, bands at 1 k-point): 7 s (48 k-points) and 10 s (100 k-points) on 4 vCPUs (AMD EPYC).", "HSE06 single point with band energies (8 atoms, 100 k-points, bands at 3 k-points): 32 s on 16 vCPUs (AMD EPYC).", "HSE06 single point, 4 runs (cell with vacuum): from 14 s (24 atoms, 4 k-points) to 2.6 min (48 atoms, 6 k-points) on 16 vCPUs, summing to 4.0 min.", "Together these used 7.9 vCPU-hours.", "These runs were for 5 cuts of its faces together."]}}